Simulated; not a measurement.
{"property": "adsorption energy", "adsorbate": "HfCp2Me2", "adsorbate_name": "bis(cyclopentadienyl)dimethylhafnium", "adsorbate_formula": "C12H16Hf", "surface": "Mo(110), with half a layer of O in threefold hollows (2×1)", "series": ["Adsorption of compounds of Hf on Mo(110), with half a layer of O in threefold hollows (2×1), changing the ligands", "Adsorption of HfCp2Me2 on metals with adsorbed O, changing the metal, with its usual cover of O", "Adsorption of HfCp2Me2 on the metals, nitrides and oxides that meet in selective deposition, changing the surface"], "definition": "The energy of the slab with one adsorbate, less those of the relaxed clean slab and the free adsorbate, so that a negative one means binding. It has no zero-point, thermal or spin–orbit term.", "method": "Plane-wave PAW DFT, with a dipole correction and Gaussian smearing of 0.2 eV, extrapolated to none. r²SCAN+rVV10 relaxed the slabs at a cutoff of 570 eV with a Γ-centred 3×3 mesh. rev-vdW-DF2 and vdW-DF2 each relaxed the lowest structure and its references again, with no search of its own (so a looser form may be lower in it) and with the slab scaled to its own lattice, at 510 eV (570 for vdW-DF2). The free adsorbate is in a box, at Γ with 0.01 eV of smearing, relaxed from a conformer that the learned potential OrbMol chose. The DFT code's cutoffs are the middle of a smooth edge, and its single points have its search for lower electronic states. The slab's runs have no spin.", "slab": "The slab was cut from the bulk crystal, with 4 atomic layers. The lowest 2 are held at the bulk's places. Its cell has 64 Mo and 8 O, and one adsorbate on one side, which is 0.89 per nm².", "search": "The learned potential PET-MAD with D3 and another learned potential proposed poses from 240 starts and 48 further moves. DFT took a few steps in 17 trials, and went on to relax 6. The search was for the whole molecule, and didn't look for its reactions, whose products may lie much lower. A further search with PET-MAD, from 80 more starts, let the molecule's ligands slip on its metal, and DFT's trials include its best whole poses. Starts were put in contact, so a barrier may lie between the gas and a structure here.", "known_errors": "This sort of face wasn't checked against measurements. On others r²SCAN+rVV10 mostly bound small adsorbates too strongly, with mean errors of 23% for atoms, radicals and CO on bare metals, 31% for other molecules there and 41% on bare conducting compounds. Against the RPA on its own structures, on Cu, Ru, Mo and TiN, r²SCAN+rVV10 bound molecules more strongly by 0.42 eV on average (44%, in 38 cases), and atoms and radicals by 0.45 eV (12%, in 17). rev-vdW-DF2 did so by 21% and 13%. In 70 random cases, two searches that were at least as thorough as this one differed by over 0.05 eV in five (by up to 1.2 eV, or about 50%), and in a sixth only one of them found a minimum with the molecule whole. So a lower structure is missed in a few per cent or more. In 25 cases, 1.3 to 2 times the area moved the energy by 0.02 eV on average (1%), and 0.19 at most. On ten metallic faces two more held layers moved CO's and O's energies by 0.06 eV on average (2%), and by 0.13 at most.", "notes": ["The pattern of O is borrowed from W(110)."], "adsorption_energy_eV": {"r²SCAN+rVV10": -1.39, "rev-vdW-DF2": -1.18, "vdW-DF2": -0.77}, "agreement": "The 3 functionals agree on the sign. They span 0.62 eV, or 45% of r²SCAN+rVV10's value.", "lower_product_from_another_start": {"about": "So in r²SCAN+rVV10 the whole adsorbate is at best metastable. The barrier to this wasn't calculated and may be high, and other products may lie lower.", "binding": "It is split into C11H13Hf (bonded to the surface's O) and CH3 (bonded to the surface's Mo). Within the adsorbate 1 Hf–C bond opened.", "energy_from_the_same_zero_eV": {"r²SCAN+rVV10": -2.3, "rev-vdW-DF2": -1.95, "vdW-DF2": -1.41}}, "log10_of_the_desorption_rate_per_s": {"about": "Only an estimate, which takes the binding energy for the barrier. Its prefactor of 1e16 per second is assumed, and could be off by two or three powers of ten. Each 0.1 eV of error in the energy is about another, and r²SCAN+rVV10 mostly binds too strongly, so the true rate is probably higher, and may lie outside the range. A reaction may come first.", "150 °C": {"r²SCAN+rVV10": -1, "range_over_the_functionals": [-1, 7]}, "300 °C": {"r²SCAN+rVV10": 4, "range_over_the_functionals": [4, 9]}}, "in_r²SCAN+rVV10": {"geometry": {"about": "A bond here is a distance within 0.4 Å of the sum of two covalent radii, or 0.3 Å with H.", "binding": "1 of its C is bonded to 2 Mo of the surface.", "bonds_to_the_surface": {"adsorbate C (which had bonds to 3 H and 1 Hf) to surface Mo (which had 1 O among its neighbours)": {"ang": [2.33], "bond_index_ICOBI": [0.36]}, "adsorbate C (which had bonds to 3 H and 1 Hf) to surface Mo (which had 2 O among its neighbours)": {"ang": [2.57], "bond_index_ICOBI": [0.16]}}, "height_of_its_lowest_C_over_the_outermost_O_ang": 0.93, "its_most_changed_bonds_free_and_adsorbed_ang": {"Hf–C": [[2.242, 2.392], [2.496, 2.458], [2.493, 2.456], [2.525, 2.491]], "C–H": [[1.095, 1.109], [1.078, 1.082], [1.079, 1.082], [1.079, 1.082]]}, "largest_move_in_the_slab_but_for_H_ang": {"Mo": 0.11}, "shortest_distance_to_its_periodic_images_ang": 5.1}, "parts_of_the_energy_eV": {"straining_the_slab": 0.15, "straining_the_adsorbate": 1.34, "between_its_periodic_images_without_the_slab": -0.01, "joining_the_two_in_those_shapes": -2.87}, "rVV10's_term_within_the_whole_eV": -0.78, "bader_charges_e": {"net_on_the_adsorbate's_atoms": 0.25, "at_its_closest_bonds_before_and_after": {"surface Mo (which had 1 O among its neighbours)": [0.37, 0.54], "adsorbate C (which had bonds to 3 H and 1 Hf)": [-0.46, -0.59], "surface Mo (which had 2 O among its neighbours)": [0.62, 0.69]}}, "dipole_of_the_free_adsorbate_debye": 1.79, "work_function_clean_and_covered_eV": [5.17, 3.22], "d_band_centre_of_the_clean_site_from_the_fermi_level_eV": {"Mo": -0.37}, "other_relaxed_structures": [{"binding": "1 of its C is bonded to 2 Mo of the surface.", "closest_bonds": ["adsorbate C (which had bonds to 3 H and 1 Hf) to surface Mo (which had 1 O among its neighbours), 2.35 Å", "adsorbate C (which had bonds to 3 H and 1 Hf) to surface Mo (which had 2 O among its neighbours), 2.59 Å"], "energy_from_the_same_zero_eV": -1.31}, {"binding": "Its C is near enough to the surface's Mo for a long or partial bond.", "closest_bonds": ["adsorbate C (which had bonds to 2 C, 1 H and 1 Hf) to surface Mo (which had 1 O among its neighbours), 2.95 Å"], "energy_from_the_same_zero_eV": -0.99}], "structure": {"about": "In Å, from the slab's nearest atom, with z along the outward normal.", "cell_ang": [[10.891, 0.0, 0.0], [-3.63, 10.268, 0.0], [0.0, 0.0, 29.0]], "adsorbate": ["Hf 2.88 -0.53 3.32", "C 4.57 0.97 4.37", "C 4.53 -0.24 5.12", "C 5.03 -1.27 4.29", "C 5.38 -0.71 3.05", "C 5.09 0.67 3.09", "H 4.25 1.94 4.71", "H 4.20 -0.34 6.14", "H 5.15 -2.31 4.57", "H 5.78 -1.24 2.19", "H 5.21 1.37 2.28", "C 2.16 -2.67 4.35", "C 1.61 -1.61 5.12", "C 0.64 -0.95 4.33", "C 0.61 -1.59 3.07", "C 1.54 -2.65 3.09", "H 2.91 -3.38 4.68", "H 1.86 -1.38 6.15", "H 0.05 -0.10 4.62", "H 0.00 -1.30 2.23", "H 1.73 -3.33 2.26", "C 2.96 -0.64 0.93", "H 3.45 0.31 1.17", "H 1.88 -0.67 1.10", "H 3.50 -1.54 1.27", "C 1.89 1.47 3.18", "H 1.62 1.93 4.14", "H 0.96 1.38 2.61", "H 2.54 2.19 2.66"], "nearest_atoms_of_the_slab": ["O 0.00 0.00 0.00", "Mo 1.45 -0.92 -1.13", "Mo 4.03 -0.90 -1.12", "O 5.53 0.01 0.02", "O 0.91 -2.61 -0.01", "O 6.37 -2.57 0.00", "O 4.56 2.55 -0.01", "Mo 3.12 1.78 -1.24", "O 1.82 -5.14 -0.01", "Mo 2.33 -3.53 -1.16", "Mo 4.94 -3.38 -1.21", "O -0.90 2.57 -0.02", "Mo 0.52 1.63 -1.15", "Mo 5.97 1.61 -1.15", "Mo 6.89 -0.94 -1.15", "Mo -1.41 -0.82 -1.21"]}}, "as_the_other_functionals_relaxed_it": {"rev-vdW-DF2": {"lattice_longer_by_percent": 0.1, "bond_from_its_C_to_Mo_ang": 2.34}, "vdW-DF2": {"lattice_longer_by_percent": 2.7, "binding": "Its H is near enough to the surface's Mo for a long or partial bond.", "distance_from_its_H_to_Mo_ang": 2.54}}, "orbital_levels_from_the_vacuum_eV": {"about": "An empty level within 1.2 eV of the vacuum is left out.", "r²SCAN+rVV10": {"free_adsorbate": {"highest_filled": -5.95, "lowest_empty": -1.53}}}, "runs_below": "They are those on the slab with its adsorbate, and any that ran out of memory. The references' had like inputs, and are left out with their warnings. The first steps were stopped after six on purpose, which the DFT code can call a failure.", "run_times": ["relaxations with a learned potential, and not DFT (101 atoms): 50 s on one shared H100.", "search for poses with the learned potential PET-MAD-S 1.6.0 and D3, 2 runs (101 atoms): 1,082 to 1,245 s each on 16 vCPUs (AMD EPYC, Intel Xeon).", "r²SCAN+rVV10 first steps from several poses in the DFT code, 5 runs (101 atoms): 1,380 to 9,376 s each on 8 vCPUs (AMD EPYC, Intel Xeon).", "r²SCAN+rVV10 relaxation, 8 runs (101 atoms): 214 to 1,694 s each on 8 vCPUs (AMD EPYC).", "r²SCAN+rVV10 single point, 4 runs (101 atoms): 265 to 432 s each on 16 vCPUs (AMD EPYC).", "run in the DFT code that needed more memory, 3 runs: 145 to 353 s each on 8 vCPUs (AMD EPYC).", "rev-vdW-DF2 relaxation, 2 runs (101 atoms): 1,113 to 1,929 s each on 8 vCPUs (AMD EPYC).", "rev-vdW-DF2 single point, 2 runs (101 atoms): 102 to 104 s each on 16 vCPUs (AMD EPYC).", "vdW-DF2 relaxation, 2 runs (101 atoms): 1,027 to 1,275 s each on 16 vCPUs (AMD EPYC).", "vdW-DF2 single point, 2 runs (101 atoms): 146 to 150 s each on 16 vCPUs (AMD EPYC)."]}